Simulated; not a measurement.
{"formula": "Pd", "space_group": "Fm-3m", "property": "sound speeds, the Debye temperature, and rough estimates of the thermal conductivity", "method": {"name": "Christoffel's equation for sound, starting from the crystal as relaxed in optB88-vdW", "program": "VASP 6.6.1", "run_in": "optB88-vdW", "by_quantity": ["Debye temperature, longitudinal speed of sound, transverse speed of sound: optB88-vdW, from the elastic constants"], "in_general": "The elastic constants, from strained cells in the ground state's own method, give the speeds and the Debye temperature. Cahill's model gives the conductivity of a glass, and Slack's formula a rough one for the crystal, with no scattering calculated and the anharmonicity guessed from Poisson's ratio. In our test on 51 measured crystals, with r²SCAN's elastic constants, Slack's was typically off by a factor of 2.6, either way. The ground state's own program gives the stresses. Our own scripts fit the elastic constants to them, and apply the published formulas."}, "structure": {"cell": {"a": 3.941}, "sites": [["Pd", "4a", 0, 0, 0]], "relaxed_in": "optB88-vdW", "starting_structure": "a measured one from the Crystallography Open Database"}, "values": {"longitudinal_sound_speed_of_a_polycrystal_in_km/s": 4.42, "shear_sound_speed_of_a_polycrystal_in_km/s": 1.92, "Debye_mean_of_the_sound_speeds_in_km/s": 2.14, "highest_sound_speed_in_any_direction_in_km/s": 4.71, "lowest_sound_speed_in_any_direction_in_km/s": 1.39, "acoustic_impedance_of_a_polycrystal_in_MRayl": 51.1, "Debye_temperature_from_the_elastic_constants_in_K": 256, "least_lattice_thermal_conductivity_at_300_K_by_Cahill's_model_in_W/(m_K)": 0.69, "lattice_thermal_conductivity_at_300_K_by_Slack's_formula_in_W/(m_K)": null}, "notes_on_the_results": {"notes": ["Sound, from the elastic constants by VASP's optB88-vdW: in a polycrystal 4.42 km/s lengthwise and 1.92 in shear, from a bulk modulus of 169 GPa, a shear modulus of 42.6 GPa and a density of 11.55 g/cm³. Its acoustic impedance is 51.1 MRayl.", "The three waves' speeds in km/s are 4.15, 2.38 and 2.38 along a. Over all directions they range from 1.39 to 4.71.", "Debye temperature: 256 K, from a mean speed of 2.14 km/s, which is over the single crystal's directions and weights the slowest waves most.", "Cahill's model gives 0.69 W/(m K) at 300 K for the conductivity that its lattice would have as a glass, which is roughly the least that it could have.", "In optB88-vdW it is a metal, whose electrons carry and scatter heat, so Slack's estimate is left out."]}, "run_times": {"this_calculation": ["The learned potential PET-OMat, finite-difference Hessian to precondition DFT's relaxation, 3 runs (1 atom): 1 s each on 4 vCPUs, summing to 3 s.", "VASP, optB88-vdW relaxation in a fixed cell for the elastic constants, 3 runs (1 atom, 29×29×29 k-mesh, spin-polarised, 1 step): 55 s to 9.7 min each on 16 vCPUs (Intel Xeon), summing to 14 min.", "Together these used 3.8 vCPU-hours."]}}